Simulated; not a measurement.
{"material": "amorphous SiO₂/largely crystalline HfO₂ with an oxide layer of 75% Ge and 25% Al", "family": "dipole layers between amorphous silica and largely crystalline hafnia", "design": {"dopant": "Ge", "codopant": "Al", "share": 25}, "added_cations_1e14_per_cm2": {"Al": 1.81, "Ge": 5.44}, "method": "Learned potentials made this structure. NEP89 quenched the two films, and PET-MAD relaxed them, and then, with every mass set to 25 u, melted the middle of the stack at 5000 K, held it at 3200 K for 4.5 ps, cooled it to 1400 K in 9 ps and then to 100 K, and relaxed it. r²SCAN at 500 eV (PAW, Γ point, dipole correction) then relaxed it for up to 12 steps, towards 0.12 eV/Å. Atoms tagged 0 stayed where the potentials put them, and those tagged 2 moved as one body. The undoped stacks' and crystalline oxides' values were calculated beforehand in the DFT code, with the same PAW files. A threshold shift is the vacuum step of a blank, which is the same stack with a layer of HfO₂, less this stack's.", "check_against_measurements": "This method missed its check: for six elements, differences between mean shifts were 0.32 V off, where 0.25 was allowed and predicting no change gives 0.44. That supports a large change's direction, and not its size. The other quantities are unchecked. Measured with Al alone, in other stacks: +40 mV for each 10¹⁴/cm² (Suarez-Segovia et al., IEEE Electron Device Letters), and +0.12 V for 0.56 nm of its oxide (Zheng et al., IEEE Transactions on Electron Devices, 2022). No measured shift was compared for Ge.", "limits": "There is no silicon channel, gate metal or fixed charge, and the layer was put at the interface by hand. The potentials have no explicit long-range electrostatics. PET-MAD's energies favour large dipoles more than r²SCAN's do, so it probably exaggerates differences between layers. The slab's free faces can set its gap. The melt's height is fixed by an assumed volume for each oxide, which the added thickness mostly repeats.", "note": "This is one small glass. Its step scatters from glass to glass by 0.6 to 1.2 V, depending on the layer, so only the mean of many is a prediction. A state's shares are as the DFT code divides it among the atoms, and another division would give other shares.", "zero_of_the_shifts": "The blank only adds HfO₂ to HfO₂, which should shift nothing, yet its vacuum step lies 0.26 ± 0.05 V from that of the stack with no layer, for an unknown cause. So the zero of these shifts is unsure by about that much, and those from the blank were mostly more negative than the measured ones.", "threshold_shift_of_all_cells_V": {"mean": 0.017, "standard_error": 0.077, "cells": 126, "mean_from_the_stack_with_no_layer": 0.277}, "r2SCAN": {"vacuum_step_hafnia_less_silica_eV": -2.649, "slab_gap_eV": 3.689, "highest_filled_state_shares": {"Si": 0.01, "O": 0.95, "Hf": 0.02, "Ge": 0.01, "Al": 0.01}, "lowest_empty_state_shares": {"Si": 0.0, "O": 0.47, "Hf": 0.38, "Ge": 0.15, "Al": 0.0}, "threshold_shift_V": 0.717, "largest_force_left_eV_per_angstrom": 0.118, "dopants": {"Al": {"effective_coordination_number": 3.33, "oxygen_bond_angstrom": 1.764, "share_of_its_oxygens_on_Si": 0.29, "share_of_its_oxygens_on_Hf": 0.57}, "Ge": {"effective_coordination_number": 4.53, "oxygen_bond_angstrom": 1.798, "share_of_its_oxygens_on_Si": 0.08, "share_of_its_oxygens_on_Hf": 0.75}}, "Si_O_Si_bridges": 44, "oxygens_on_one_Si": 8, "O_O_bonds": 0}, "structure_from_the_learned_potentials": {"cell_angstrom": [10.5, 10.5, 29.0], "elements": "Si O O O O Si Si O O O Si O Si O O Si Si O Si Si O O O O O O O Si O O Si O O O O O O O Si O Si Si O O Si O Si O O O O Si O O O O Si O O O Si O O Si O O Si O O Si Si Si O Hf Hf O O O O O O O O Hf O Hf O O O O O Hf O Hf O Hf O O O O O Hf Hf O O Hf Hf O O O O O Hf Hf O O O O Hf Hf O O O O Hf Hf O O O O Hf Hf O O Hf Hf O Hf Hf O O O Hf O O O O O O Ge O Ge O Ge O Al O Ge O Ge O Ge O Al O O O", "tags": "00000101101101110010101010110010110000110110010101101101111000011010010022122212111111222121212112212111221211122211112212211211122222211221221111111111111111111111111", "positions_angstrom": [[2.89, 8.423, 5.854], [7.888, 6.806, 6.202], [8.286, 2.009, 7.18], [9.665, 8.575, 5.706], [4.387, 8.602, 5.278], [8.533, 1.743, 12.445], [6.776, 9.222, 8.735], [5.74, 2.269, 10.715], [0.368, 5.709, 12.691], [8.072, 8.752, 7.871], [1.905, 1.919, 11.978], [10.042, 4.508, 10.51], [1.938, 3.24, 6.921], [6.941, 10.325, 9.909], [5.113, 1.68, 13.272], [9.236, 5.78, 9.948], [1.843, 8.073, 8.395], [3.144, 2.26, 6.441], [0.297, 8.47, 10.764], [1.388, 6.0, 6.396], [4.313, 4.02, 9.358], [4.971, 0.527, 5.688], [5.997, 6.89, 12.237], [1.742, 9.541, 5.496], [7.786, 5.853, 10.671], [8.966, 5.626, 8.39], [10.042, 7.125, 10.29], [5.789, 2.744, 12.285], [0.643, 9.047, 7.854], [0.4, 2.81, 6.616], [10.242, 0.799, 10.214], [2.182, 4.626, 6.158], [5.141, 4.2, 12.54], [7.383, 2.862, 12.614], [7.006, 9.18, 5.443], [5.868, 2.868, 6.133], [1.496, 6.551, 7.927], [10.315, 5.756, 6.098], [6.963, 7.194, 10.932], [6.308, 7.843, 9.586], [8.16, 8.385, 6.277], [7.035, 9.845, 11.487], [7.755, 0.322, 12.495], [10.125, 0.452, 6.226], [8.85, 5.644, 6.767], [0.963, 3.2, 12.327], [0.329, 9.528, 6.316], [1.772, 8.325, 9.991], [4.987, 1.571, 8.192], [9.174, 1.758, 10.953], [0.485, 8.68, 12.34], [9.874, 1.693, 7.198], [1.103, 0.844, 11.083], [5.565, 9.464, 12.138], [2.157, 7.042, 5.418], [7.859, 8.43, 11.51], [5.649, 8.251, 13.221], [2.109, 4.956, 10.734], [9.912, 9.719, 10.211], [5.635, 9.435, 7.608], [4.702, 1.822, 6.6], [6.578, 3.609, 8.494], [3.113, 8.473, 7.471], [0.753, 4.611, 11.587], [2.966, 2.502, 10.879], [1.97, 3.516, 8.506], [2.815, 3.772, 9.867], [10.328, 1.296, 8.682], [8.047, 4.34, 6.302], [5.399, 2.807, 9.243], [7.188, 3.207, 7.024], [5.518, 9.542, 5.995], [3.477, 2.095, 21.894], [10.476, 0.625, 23.287], [0.202, 4.639, 19.672], [6.972, 2.095, 21.898], [5.221, 4.582, 23.664], [5.227, 7.024, 23.715], [5.395, 8.602, 19.949], [5.228, 9.832, 23.66], [1.879, 3.318, 20.07], [10.172, 6.433, 19.099], [8.795, 8.735, 20.007], [4.994, 5.579, 13.919], [2.239, 6.462, 17.009], [8.64, 2.335, 18.208], [10.473, 4.623, 21.707], [10.471, 7.346, 21.902], [10.481, 9.874, 21.703], [7.002, 1.126, 17.796], [1.729, 9.829, 23.658], [1.685, 2.272, 17.794], [3.474, 4.624, 21.708], [1.486, 7.377, 18.526], [10.474, 2.098, 21.901], [6.766, 4.763, 19.615], [1.587, 8.79, 20.107], [3.474, 7.344, 21.904], [8.722, 4.582, 23.662], [0.086, 3.458, 18.1], [6.979, 7.342, 21.896], [10.147, 1.268, 15.443], [7.116, 7.448, 15.986], [8.734, 6.817, 16.893], [1.728, 1.771, 23.71], [3.477, 0.625, 23.285], [3.443, 9.996, 19.633], [8.72, 7.027, 23.722], [4.988, 0.556, 19.076], [3.493, 3.353, 18.052], [5.972, 3.078, 15.628], [3.48, 9.869, 21.703], [6.975, 5.876, 23.291], [8.723, 3.212, 22.189], [5.069, 3.508, 20.106], [4.406, 7.531, 13.93], [0.546, 5.124, 15.37], [1.384, 2.047, 15.898], [6.973, 0.627, 23.29], [8.724, 8.462, 22.186], [1.9, 0.626, 19.014], [1.722, 4.579, 23.663], [8.728, 9.835, 23.655], [10.43, 8.671, 18.055], [5.328, 2.264, 17.281], [1.724, 8.46, 22.186], [3.397, 8.34, 18.456], [8.692, 2.63, 16.161], [4.053, 1.288, 16.09], [5.222, 1.776, 23.717], [5.223, 3.214, 22.189], [5.227, 8.46, 22.188], [1.718, 7.021, 23.716], [6.975, 9.872, 21.706], [10.47, 5.875, 23.292], [6.973, 10.166, 19.279], [2.09, 5.676, 19.57], [1.725, 3.213, 22.187], [3.471, 5.874, 23.294], [8.599, 4.491, 14.197], [8.722, 1.775, 23.716], [6.976, 4.62, 21.708], [10.397, 10.138, 19.409], [8.672, 0.802, 19.696], [5.463, 7.342, 17.052], [6.552, 5.62, 15.214], [6.962, 3.689, 17.979], [3.29, 5.132, 14.74], [2.459, 1.312, 13.351], [3.463, 4.379, 19.668], [10.322, 9.853, 14.956], [0.176, 8.43, 14.041], [7.436, 6.513, 19.218], [4.93, 7.415, 18.659], [9.342, 7.268, 14.271], [3.835, 1.48, 14.379], [6.758, 8.544, 14.355], [1.992, 6.118, 15.343], [9.592, 1.769, 13.634], [8.755, 7.577, 18.512], [10.206, 0.961, 17.68], [9.88, 5.579, 14.16], [1.65, 7.672, 14.605], [7.52, 3.864, 15.414], [8.718, 3.701, 19.956], [7.503, 8.88, 17.839], [4.796, 5.777, 19.322]]}, "structure_after_r2SCAN": {"cell_angstrom": [10.5, 10.5, 29.0], "elements": "Si O O O O Si Si O O O Si O Si O O Si Si O Si Si O O O O O O O Si O O Si O O O O O O O Si O Si Si O O Si O Si O O O O Si O O O O Si O O O Si O O Si O O Si O O Si Si Si O Hf Hf O O O O O O O O Hf O Hf O O O O O Hf O Hf O Hf O O O O O Hf Hf O O Hf Hf O O O O O Hf Hf O O O O Hf Hf O O O O Hf Hf O O O O Hf Hf O O Hf Hf O Hf Hf O O O Hf O O O O O O Ge O Ge O Ge O Al O Ge O Ge O Ge O Al O O O", "tags": "00000101101101110010101010110010110000110110010101101101111000011010010022122212111111222121212112212111221211122211112212211211122222211221221111111111111111111111111", "positions_angstrom": [[2.89, 8.423, 5.854], [7.888, 6.806, 6.202], [8.286, 2.009, 7.18], [9.665, 8.575, 5.706], [4.387, 8.602, 5.278], [8.396, 1.82, 12.339], [6.776, 9.222, 8.735], [5.707, 2.256, 10.712], [0.482, 5.844, 12.672], [8.072, 8.752, 7.871], [1.832, 1.975, 11.964], [10.051, 4.577, 10.551], [1.938, 3.24, 6.921], [6.932, 10.358, 9.87], [4.972, 1.762, 13.272], [9.226, 5.82, 9.946], [1.843, 8.073, 8.395], [3.144, 2.26, 6.441], [0.285, 8.522, 10.724], [1.388, 6.0, 6.396], [4.317, 4.015, 9.361], [4.971, 0.527, 5.688], [5.901, 6.946, 12.176], [1.742, 9.541, 5.496], [7.788, 5.898, 10.702], [8.966, 5.626, 8.39], [10.006, 7.182, 10.28], [5.67, 2.785, 12.258], [0.643, 9.047, 7.854], [0.4, 2.81, 6.616], [10.138, 0.84, 10.198], [2.182, 4.626, 6.158], [5.023, 4.254, 12.434], [7.257, 2.934, 12.643], [7.006, 9.18, 5.443], [5.868, 2.868, 6.133], [1.496, 6.551, 7.927], [10.315, 5.756, 6.098], [6.943, 7.23, 10.924], [6.302, 7.85, 9.569], [8.16, 8.385, 6.277], [6.942, 9.9, 11.445], [7.612, 0.407, 12.464], [10.125, 0.452, 6.226], [8.85, 5.644, 6.767], [0.998, 3.313, 12.359], [0.329, 9.528, 6.316], [1.763, 8.351, 9.986], [4.987, 1.571, 8.192], [9.0, 1.802, 10.838], [0.539, 8.763, 12.289], [9.874, 1.693, 7.198], [0.956, 0.945, 11.109], [5.427, 9.528, 11.985], [2.157, 7.042, 5.418], [7.778, 8.493, 11.532], [5.481, 8.342, 13.091], [2.141, 4.999, 10.7], [9.853, 9.752, 10.209], [5.635, 9.435, 7.608], [4.702, 1.822, 6.6], [6.578, 3.609, 8.494], [3.113, 8.473, 7.471], [0.799, 4.704, 11.58], [2.921, 2.505, 10.869], [1.97, 3.516, 8.506], [2.814, 3.78, 9.854], [10.328, 1.296, 8.682], [8.047, 4.34, 6.302], [5.397, 2.804, 9.229], [7.188, 3.207, 7.024], [5.518, 9.542, 5.995], [3.45, 2.366, 21.616], [10.449, 0.895, 23.009], [0.163, 4.901, 19.393], [6.946, 2.365, 21.62], [5.195, 4.853, 23.385], [5.201, 7.294, 23.436], [5.346, 8.858, 19.67], [5.202, 10.102, 23.382], [1.841, 3.597, 19.802], [10.159, 6.707, 18.847], [8.779, 8.994, 19.744], [4.918, 5.661, 13.785], [2.368, 6.571, 16.893], [8.621, 2.578, 17.967], [10.447, 4.893, 21.428], [10.444, 7.616, 21.623], [10.455, 10.144, 21.424], [6.96, 1.391, 17.592], [1.702, 10.099, 23.379], [1.695, 2.536, 17.519], [3.447, 4.894, 21.43], [1.47, 7.632, 18.257], [10.448, 2.368, 21.622], [6.743, 5.036, 19.343], [1.585, 9.043, 19.838], [3.448, 7.614, 21.626], [8.696, 4.853, 23.384], [0.068, 3.697, 17.84], [6.952, 7.612, 21.617], [10.113, 1.45, 15.243], [7.116, 7.604, 15.746], [8.756, 7.06, 16.664], [1.702, 2.041, 23.432], [3.45, 0.895, 23.007], [3.422, 10.267, 19.353], [8.694, 7.297, 23.443], [4.969, 0.846, 18.888], [3.447, 3.69, 17.809], [5.882, 3.288, 15.438], [3.454, 10.139, 21.425], [6.948, 6.146, 23.012], [8.696, 3.483, 21.911], [5.042, 3.771, 19.816], [4.257, 7.6, 13.802], [0.474, 5.369, 15.35], [1.338, 2.294, 15.644], [6.947, 0.897, 23.011], [8.697, 8.733, 21.908], [1.877, 0.9, 18.768], [1.695, 4.849, 23.384], [8.702, 10.106, 23.376], [10.438, 8.94, 17.789], [5.286, 2.552, 17.146], [1.697, 8.73, 21.908], [3.367, 8.637, 18.135], [8.625, 2.791, 15.926], [3.901, 1.541, 16.095], [5.196, 2.046, 23.438], [5.197, 3.485, 21.91], [5.201, 8.731, 21.909], [1.692, 7.291, 23.438], [6.948, 10.142, 21.427], [10.443, 6.145, 23.014], [6.956, 10.415, 19.029], [2.04, 5.977, 19.394], [1.699, 3.483, 21.908], [3.445, 6.144, 23.015], [8.612, 4.638, 13.995], [8.696, 2.046, 23.438], [6.949, 4.89, 21.429], [10.399, 10.401, 19.134], [8.661, 1.05, 19.452], [5.457, 7.526, 16.8], [6.547, 5.768, 15.013], [6.962, 3.962, 17.719], [3.189, 5.233, 14.58], [2.352, 1.3, 13.321], [3.422, 4.693, 19.41], [10.227, 10.02, 14.828], [0.12, 8.586, 13.959], [7.427, 6.777, 18.982], [4.866, 7.678, 18.373], [9.268, 7.425, 14.088], [3.68, 1.604, 14.365], [6.605, 8.711, 14.189], [1.973, 6.28, 15.243], [9.535, 1.881, 13.444], [8.734, 7.836, 18.259], [10.189, 1.204, 17.447], [9.87, 5.748, 14.052], [1.556, 7.899, 14.696], [7.466, 4.018, 15.154], [8.692, 3.962, 19.7], [7.479, 9.135, 17.586], [4.761, 6.063, 19.096]]}, "run_times": ["melt and quench of 2 cells with the learned potential PET-MAD, 64 runs (167 atoms): 1,915 to 5,042 s each on 4 vCPUs (AMD EPYC, Intel Xeon).", "r²SCAN relaxation, 128 runs (167 atoms): 102 to 1,306 s each on 16 vCPUs (AMD EPYC, Intel Xeon).", "HSE06 single point, 4 runs (167 atoms): 376 to 426 s each on 16 vCPUs (AMD EPYC)."]}